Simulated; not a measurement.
{"formula": "Cs2Rb3Br5", "space_group": "C2/m", "property": "point defect", "of": {"defect": "Sr on Cs's site"}, "method": {"name": "r²SCAN+rVV10 supercell at one k-point, searched from several starting structures in PBEsol, corrected for its size, and set against HSE06's band edges", "program": "VASP 6.6.1, with our DFT code for the band edges and the permittivity, and pydefect 0.10.1 for the correction"}, "notes": ["Charges from +1 to −1 were calculated, in a supercell of 50 atoms whose images lie 12.7 Å apart. There, at one mean-value k-point, away from Γ, VASP relaxed ten defect structures with PBEsol, and then, with r²SCAN+rVV10, the best at each charge that the defect held. A relaxation stops, often at its first step in the second functional, once it is predicted to gain under 4 meV more in the first or 8 meV in the second, and that gain is counted. One that runs out of steps may have up to 50 meV left. The size correction (after Kumagai and Oba) uses a static permittivity of 4.7 to 5.9 by axis.", "Only the nearest neighbours are listed, so longer bonds may be left out.", "The remaining notes are on the crystal's structure and ground state.", "The gap of a halide in r²SCAN+rVV10 is typically 25 to 35% too narrow, by our tests."], "caution": "Some of these results are doubtful; see the notes after them.", "structure": {"cell": {"a": 17.857, "b": 4.737, "c": 12.73, "beta": 126.7}, "sites": [["Cs", "4i", 0.17, 0, 0.7689], ["Rb", "2a", 0, 0, 0], ["Rb", "4i", 0.3864, 0, 0.6265], ["Br", "2d", 0, 0.5, 0.5], ["Br", "4i", 0.2076, 0, 0.3034], ["Br", "4i", 0.4027, 0, 0.0834]], "relaxed_in": "r²SCAN+rVV10", "starting_structure": "a calculated one from the Alexandria database"}, "values": {"stable_charges": null, "transition_levels": null, "formation_energy_with_fermi_level_at_valence_band_top_eV": null, "formation_energy_with_fermi_level_in_mid_gap_eV": null}, "ground_state": {"method": "r²SCAN+rVV10", "program": "our DFT code", "energy_above_hull_meV_per_atom": 54, "magnetic_order": "none"}, "notes_on_the_results": {"notes": ["The band edges are HSE06's, by our DFT code, 5.2 eV apart. Aligned by the mean electrostatic potential, HSE06's valence-band top lies 0.46 eV below r²SCAN+rVV10's, and its conduction-band bottom 0.27 eV above r²SCAN+rVV10's, whose gap is 4.47 eV with the supercell's settings. Unless it is said below, a deep level stays put while those edges move, so its depth changes by that edge's shift.", "The defect's levels aren't settled, since at a charge of −1 the whole cell rearranged. Started from the same rearrangement, the perfect supercell gains nothing that matters in PBEsol, so the rearrangement is the defect's own, and reaches too far for this cell.", "The study goes on without counting those runs of the defect, so none of the numbers below is settled. That leaves no calculated state at a charge of −1, though one there may be stable. It may lie far lower, so any formation energy below may be far too high, and any charge beyond those that were calculated is a guess. As the Fermi level rises through the gap, the defect's charge goes from +1 to 0. (+1/0) is shallow: no deeper state of its electron was found, and a hydrogen-like model with a calculated band mass of 0.41 free-electron masses binds it by roughly 0.21 eV.", "At a charge of +1, it has 7 Br at 3.22 to 3.30 Å, where Cs had 7 Br at 3.66 to 3.76 Å.", "Formation energy, not settled: −1.68 eV with the Fermi level in mid-gap (−4.28 eV at the valence-band top and 0.70 eV at the conduction-band bottom), under the conditions of growth that favour the defect most, with chemical potentials, counted from the elements at 0 K, of 0.00 eV for Sr and −0.42 eV for Cs, in equilibrium with elemental Sr, solid CsBr from the Materials Project, solid RbBr from the Materials Project and solid RbSr₂Br₅ from the Materials Project. Where the energy is below zero, the defect would form until it had moved the Fermi level. These energies put the crystal 54 meV per atom above its competing phases of other formulas, so it is taken as level with them, which narrows the chemical potentials' range or fixes them.", "At a charge of −1 at least one starting structure didn't settle, or rearranged the whole cell, and is left out. At a charge of −1 the extra electrons spread widely from each of the search's usual starting structures that settled in PBEsol, whose conduction band lies too low. So four distorted starting structures were relaxed again at a k-point where that band lies 0.56 eV higher. The lowest structure that kept those electrons localised is the best at that charge back at the usual k-point, but its distortion reaches too far for this cell. A DX centre isn't ruled out.", "These further numbers aren't settled. A state at a charge of −1 isn't counted, since the whole cell rearranged. If it is counted, then by r²SCAN+rVV10's own states, at +1 and −1, (+1/−1) lies 0.01 eV below the conduction-band bottom."], "on_the_method": {"known_error": "Twenty donors' levels were 0.15 eV from measured ones on average, but the seven deeper than 0.1 eV were 0.4 off and the worst 1.4; formation energies were 0.5 eV off for Schottky and Frenkel pairs, nearly all in halides, and a like calculation of neutral oxygen vacancies was 0.8 eV off."}}, "run_times": {"this_property": ["Our DFT code, r²SCAN single point, 2 runs (10 atoms): 9 s (24 k-points) and 19 s (108 k-points) on 4 vCPUs (Intel Xeon).", "Our DFT code, r²SCAN single point with band energies (10 atoms, 24 k-points, bands at 74 k-points): 11 s on 16 vCPUs (Intel Xeon).", "Our DFT code, r²SCAN single point with band energies, 2 runs (10 atoms): 12 s (24 k-points, bands at 5 k-points) and 12 s (54 k-points, bands at 4 k-points) on 4 vCPUs (Intel Xeon).", "Our DFT code, HSE06 single point (10 atoms, 24 k-points): 62 s on 16 vCPUs (Intel Xeon).", "Our DFT code, r²SCAN DFPT Γ-point phonons, permittivity and Born charges with their ground state (10 atoms, 24 k-points, further k-points of its own for the field's response): 27 s on 16 vCPUs (Intel Xeon).", "pydefect, finite-size charge corrections, 11 runs: 2 s each on 4 vCPUs (AMD EPYC), summing to 22 s.", "Its runs, timed or not, include those on the perfect crystal, and any on an element, but not those behind its hull of competing phases."]}}